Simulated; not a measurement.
{"formula": "Co3AsO8", "space_group": "C2/m", "property": "electronic permittivity and Born charges", "method": {"name": "HSE06 perturbation theory, with the ions held, on the structure from r²SCAN+U (U = 2.3 eV on Co), in its magnetic order", "program": "dft", "known_error": "In our tests of HSE06 on 15 magnetic insulators, beside four in which it gave no value or didn't finish, the electronic permittivity was typically 6% from the measured one, and no crystal's mean error was much over 10%, except in two compounds of Eu, whose values were 20 and 51% too high."}, "notes": ["The indices and the reflectance, at normal incidence, hold well below the gap and above the vibrations, and the polarisability is by Clausius and Mossotti's relation. A single permittivity is a mean over directions, and the single index and the reflectance follow from the mean electronic permittivity. The principal indices are listed lowest first, and the birefringence is their spread.", "Tensors have x along a and y in the plane of a and b, and a Born tensor is that of the atom at its site's listed position, with a row for each direction of the field. An element's sites are numbered in the structure's order.", "The structure's stability wasn't tested in HSE06.", "The remaining notes are on the crystal's structure and ground state.", "In our tests on oxides, the gap in r²SCAN with a U missed measured ones by 0.5 eV on average, and was about as often too wide as too narrow.", "r²SCAN+U can choose the wrong magnetic order, or give one to a crystal that really has none.", "With a U, an order of the d orbitals can distort a crystal far more than it really does."], "structure": {"cell": {"a": 9.64, "b": 5.616, "c": 5.621, "beta": 125.65}, "sites": [["Co", "2a", 0, 0, 0], ["Co", "4e", 0.25, 0.25, 0], ["As", "2c", 0, 0, 0.5], ["O", "4i", 0.2351, 0, 0.7544], ["O", "4i", 0.2412, 0, 0.2043], ["O", "8j", 0.012, 0.2224, 0.7547]], "relaxed_in": "r²SCAN+U (U = 2.3 eV on Co)", "starting_structure": "a calculated one, made by putting other elements into a structure from the Materials Project or the Crystallography Open Database and relaxing it with the learned potential PET-OMat"}, "values": {"electronic_permittivity": 6.09, "refractive_index": 2.47, "principal_refractive_indices": [2.204, 2.442, 2.729], "birefringence": 0.525, "reflectance_below_the_gap": 0.179, "electronic_polarisability_Å3_per_formula_unit": 18.6, "electronic_permittivity_tensor": [[5.84, 0, 0.35], [0, 7.45, 0], [0.35, 0, 4.98]], "born_charges_e": [{"site": "Co1", "mean": 2.48, "tensor": [[5.03, 0, -1.55], [0, 1.39, 0], [-0.63, 0, 1.02]]}, {"site": "Co2", "mean": 3.51, "tensor": [[2.98, 1.8, 0.78], [2.17, 5.64, 0.64], [0.71, 0.5, 1.9]]}, {"site": "As", "mean": 4.68, "tensor": [[2.29, 0, 0.91], [0, 3.72, 0], [0.08, 0, 8.04]]}, {"site": "O1", "mean": -1.7, "tensor": [[-0.51, 0, -0.45], [0, -2.6, 0], [0.05, 0, -2.0]]}, {"site": "O2", "mean": -1.95, "tensor": [[-2.26, 0, 0.01], [0, -3.14, 0], [0.09, 0, -0.47]]}, {"site": "O3", "mean": -1.71, "tensor": [[-1.93, -0.78, -0.01], [-0.81, -1.23, -0.43], [-0.29, -0.11, -1.98]]}]}, "ground_state": {"method": "r²SCAN+U", "program": "dft", "energy_above_hull_meV_per_atom": 139, "magnetic_order": "antiferromagnetic"}, "notes_on_the_results": {"notes": ["The remaining notes are on the crystal's structure and ground state.", "The crystal's relaxation began in space group R-3m with 12 atoms in the primitive cell, and didn't keep that symmetry."]}, "run_times": {"this_property": ["HSE06 single point, with its SCF unconverged (24 atoms, 24 k-points, spin-polarised): 2.2 min on 16 vCPUs (Intel Xeon).", "HSE06 single point (24 atoms, 24 k-points, spin-polarised): 27 min on 16 vCPUs (Intel Xeon).", "HSE06 DFPT permittivity and Born charges with their ground state (24 atoms, 24 k-points, further k-points of its own for the field's response, spin-polarised): 9.8 min on 32 vCPUs (Intel Xeon).", "Together these used 13 vCPU-hours."]}}